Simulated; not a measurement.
{"formula": "SnSe", "space_group": "Pnma", "property": "point defect", "of": {"defect": "interstitial H"}, "method": {"name": "r²SCAN+rVV10 supercell at one k-point, searched from several starting structures in PBEsol, corrected for its size, and set against HSE06's band edges", "program": "VASP 6.6.1, with our DFT code for the band edges and the permittivity, and pydefect 0.10.1 for the correction", "known_error": "Hydrogen's levels were 0.07 eV from measured ones on average in eight semiconductors; formation energies were 0.5 eV off for Schottky and Frenkel pairs, nearly all in halides, and a like calculation of neutral oxygen vacancies was 0.8 eV off."}, "notes": ["Charges from +1 to −1 were calculated, in a supercell of 48 atoms whose images lie 10.0 Å apart. There, at one mean-value k-point, away from Γ, VASP relaxed twelve defect structures with PBEsol, and then, with r²SCAN+rVV10, the best at each charge that the defect held. A relaxation stops, often at its first step in the second functional, once it is predicted to gain under 4 meV more in the first or 8 meV in the second, and that gain is counted. One that runs out of steps may have up to 50 meV left. The size correction (after Kumagai and Oba) uses a static permittivity of 26 to 37 by axis.", "H₂ is taken as no richer than at 1000 K and 1 bar, and all else is at 0 K.", "Only the nearest neighbours are listed, so longer bonds may be left out."], "caution": "The crystal's structure or ground state is in some doubt; see the notes after the results.", "structure": {"cell": {"a": 11.528, "b": 4.121, "c": 4.577}, "sites": [["Sn", "4c", 0.1179, 0.25, 0.1162], ["Se", "4c", 0.3536, 0.25, 0.0145]], "relaxed_in": "r²SCAN+rVV10", "starting_structure": "a calculated one from the Open Quantum Materials Database"}, "values": {"host_band_gap_eV": 1.04, "stable_charges": [1, -1], "transition_levels": [{"charges": "+1/-1", "above_valence_band_eV": 0.73, "below_conduction_band_eV": 0.31}], "formation_energy_with_fermi_level_at_valence_band_top_eV": {"+1": 1.05, "-1": 2.52}, "formation_energy_with_fermi_level_in_mid_gap_eV": 1.57, "growth_for_these_energies": {"favours_the_defect": "most", "chemical_potentials_from_elements_at_0_K_eV": {"H": -0.71}, "in_equilibrium_with": ["H₂ gas at 1000 K and 1 bar"]}}, "ground_state": {"method": "r²SCAN+rVV10", "program": "our DFT code", "energy_above_hull_meV_per_atom": 0, "magnetic_order": "none"}, "notes_on_the_results": {"notes": ["Aligned by the mean electrostatic potential, HSE06's valence-band top lies 0.12 eV below r²SCAN+rVV10's, and its conduction-band bottom 0.06 eV above r²SCAN+rVV10's, whose gap is 0.87 eV with the supercell's settings. These values leave out spin–orbit coupling, which narrows the ground state's gap by 0.03 eV. Unless it is said below, a deep level stays put while those edges move, so its depth changes by that edge's shift.", "The level (+1/−1) takes more than one electron at once (negative U), and there the charge 0 lies 0.30 eV higher by a hydrogen-like estimate.", "At a charge of +1, it has 1 Se at 1.49 Å. At a charge of −1, it has 2 Sn at 1.93 to 1.98 Å.", "The remaining notes are on the crystal's structure and ground state.", "The crystal's relaxation began in space group Pmc2_1 with 8 atoms in the primitive cell, and ended within 0.03 Å of the higher symmetry of space group Pnma.", "At its size, the gap in r²SCAN+rVV10 is typically 20 to 40% too narrow, by our tests, and can be under half the real one."]}, "run_times": {"this_property": ["Our DFT code, r²SCAN single point, 2 runs (8 atoms): 8 s (48 k-points) and 13 s (192 k-points) on 4 vCPUs (AMD EPYC).", "Our DFT code, r²SCAN single point with band energies, 3 runs (8 atoms, 48 k-points): from 11 s (bands at 27 k-points) to 17 s (bands at 50 k-points) on 4 vCPUs (AMD EPYC), summing to 45 s.", "Our DFT code, HSE06 single point with band energies (8 atoms, 72 k-points, bands at 5 k-points): 94 s on 16 vCPUs (AMD EPYC).", "Our DFT code, r²SCAN single point with band energies (8 atoms, 96 k-points, bands at 4 k-points): 16 s on 4 vCPUs (Intel Xeon).", "Our DFT code, r²SCAN DFPT Γ-point phonons, permittivity and Born charges with their ground state (8 atoms, 100 k-points, 440-point k-mesh for the density and further k-points of its own for the field's response): 2.2 min on 16 vCPUs (AMD EPYC).", "pydefect, finite-size charge corrections, 12 runs: 3 s each on 4 vCPUs (AMD EPYC), summing to 36 s.", "Its runs, timed or not, include those on the perfect crystal, and any on an element, but not those behind its hull of competing phases."]}}